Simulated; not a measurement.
{"formula": "Ba2CaB6O12", "space_group": "R-3", "property": "vacancy", "of": {"defect": "O vacancy", "site": ["O", "18f", 0.0442, 0.2104, 0.4142], "charge": 0}, "method": {"name": "r²SCAN supercell, relaxed in a fixed cell", "program": "dft", "known_error": "In 25 pure metals the vacancy's energy was 0.3 eV from the measured one on average and up to 1.1 eV off, and O's in twelve oxides 0.8 eV and up to 1.9; no alloy or metallic compound was checked, and of magnetic compounds only two oxides, whose O vacancies were 0.3 and 0.9 eV too high."}, "notes": ["It is in a supercell of 84 atoms that repeats every 10.2 Å.", "In the compound the chemical potential of O is at most its element's, and wherever it is lower, the vacancy costs less by as much.", "Only the neutral defect was calculated, though in a crystal with a gap a charged one may cost less.", "An element's sites are numbered in the order in which the structure lists them.", "The remaining notes are on the crystal's structure and ground state.", "The gap in r²SCAN is typically 20 to 30% too narrow, by our tests."], "values": {"formation_energy_with_its_atom_put_in_its_element_eV": 5.82, "the_same_with_no_atom_moved_eV": 6.92, "element_as": "O₂ molecules", "change_of_net_moment_muB": 0.0}, "structure": {"cell": {"a": 7.174, "c": 17.61}, "sites": [["Ba", "6c", 0, 0, 0.2084], ["Ca", "3a", 0, 0, 0], ["B", "18f", 0.0462, 0.218, 0.5839], ["O", "18f", 0.0009, 0.25, 0.9131], ["O", "18f", 0.0442, 0.2104, 0.4142]], "relaxed_in": "r²SCAN", "starting_structure": "a measured one from the Crystallography Open Database"}, "ground_state": {"method": "r²SCAN", "program": "dft", "energy_above_hull_meV_per_atom": 0, "magnetic_order": "none"}, "notes_on_the_results": {"notes": ["Of the sites that DFT relaxed, the cheapest is O2.", "Relaxing moves the nearest atoms: 2 B by 0.24 Å inwards on average. The distances that shorten by 0.4 Å or more, to under 3.6 Å, are 1 B–B from 2.47 to 1.82 Å and 2 B–O from 3.67 to 2.98 Å.", "The crystal's gap in r²SCAN is 5.71 eV, and the vacancy leaves 2.0 electrons in it, about 1.1 eV above the valence band, and 2.0 empty states in it, about 5.2 eV above the valence band.", "A learned potential (PET-OMat) gave DFT its first guesses, and found no other low minimum by pushing the atoms around this vacancy. From the undistorted crystal, DFT reached the same energy. Also relaxed: O1, 0.82 eV higher (its largest move is B's 0.15 Å and its highest filled level lies about 2.3 eV above the valence band)."]}, "run_times": {"this_property": ["The learned potential PET-OMat, relaxations of a supercell with a vacancy (83 atoms, 2 defect positions): 2.3 min on 16 vCPUs (AMD EPYC).", "r²SCAN relaxation in a fixed cell, 4 runs (2×2×2 k-mesh): from 27 s (83 atoms, 5 steps) to 35 s (83 atoms, 8 steps) on 16 vCPUs (AMD EPYC), summing to 2.2 min.", "r²SCAN single point, 9 runs (83 atoms): from 19 s (2×2×2 k-mesh) to 46 s (3×3×3 k-mesh) on 16 vCPUs (AMD EPYC), summing to 4.8 min.", "r²SCAN single point, 2 runs (21 atoms): 6 s (32 k-points) and 11 s (108 k-points) on 4 vCPUs (AMD EPYC).", "Together these used 2.5 vCPU-hours.", "Its runs, timed or not, include those on the perfect crystal, but not any shared ones behind its element's energy."]}}